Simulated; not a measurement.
{"formula": "CsPbBr3", "space_group": "Pnma", "property": "relaxed structure and ground state", "method": {"name": "vdW-DF-cx", "program": "VASP 6.6.1", "in_general": "The crystal is relaxed with density functional theory in VASP, a plane-wave PAW code, using vdW-DF-cx, a nonlocal van der Waals functional, with spin. DFT starts from a learned potential's guess (PET-MAD or PET-OMat) where that lies near the starting structure, and from the starting structure too where the guess goes far. A few collinear magnetic orders are tried wherever a moment survives, and the relaxation keeps the starting symmetry unless such an order lowers it. All this is at 0 K, for perfectly ordered crystals, without zero-point energy, spin–orbit coupling or a Hubbard U. VASP gives the energies, forces and stresses, and our own optimiser moves the atoms and the cell, with the stress corrected for the finite cutoff.", "caveats": ["Spin–orbit coupling, which is left out, may narrow this gap. In our tests on 186 insulators with lead, pooled over methods from PBE and r²SCAN to hybrids and G₀W₀, it took 0.3 eV off the gap in the median, and up to 1.4."]}, "structure": {"cell": {"a": 8.425, "b": 11.735, "c": 7.941}, "sites": [["Cs", "4c", 0.0711, 0.25, 0.476], ["Pb", "4a", 0, 0, 0], ["Br", "4c", 0.4949, 0.25, 0.5704], ["Br", "8d", 0.1971, 0.5367, 0.6909]], "relaxed_in": "vdW-DF-cx", "starting_structure": "a measured one from the Crystallography Open Database", "before_relaxation": {"space_group": "Pnma", "cell": {"a": 8.244, "b": 11.735, "c": 8.198}, "sites": [["Cs", "4c", 0.031, 0.25, 0.493], ["Pb", "4a", 0, 0, 0], ["Br", "4c", 0.4963, 0.25, 0.5455], ["Br", "8d", 0.2065, 0.5239, 0.7061]]}}, "values": {"volume_Å3_per_atom": 39.26, "density_g_per_cm3": 4.9, "formation_energy_eV_per_atom": -1.315, "band_gap_eV": 1.99, "least_direct_gap_eV": 1.99, "magnetic_order": "none"}, "measured": ["Measured at an unlisted temperature: a = 8.244 Å, b = 11.735 Å and c = 8.198 Å (Stoumpos et al., Crystal Growth & Design, 2013; COD 4510745). The relaxed volume is 1.0% smaller. In the measured cell, the relaxed fractional coordinates put every atom within 0.36 Å of its measured place."], "notes_on_the_results": {"notes": ["Relaxed CsPbBr₃: space group Pnma, 20 atoms in the primitive cell, 39.26 Å³ per atom, 4.90 g/cm³", "Neighbours: Cs has 9 Br at 3.62 to 4.39 Å [1 more Br at 4.91 Å]. Pb has 6 Br (4 at 2.99 and 2 at 3.00 Å) [PbBr₆ octahedron]. Br1 has 2 Pb at 2.99 Å (158° apart) and 3 Cs (1 at 3.65, 1 at 3.66 and 1 at 4.39 Å). Br2 has 2 Pb at 2.99 and 3.00 Å (150° apart) and 3 Cs (1 at 3.62, 1 at 3.90 and 1 at 3.92 Å).", "DFT ends in this structure both from the starting structure and from a learned potential's guess.", "Formation energy: −1.315 eV per atom, from bcc Cs (space group Im-3m), fcc Pb (space group Fm-3m) and solid Br₂ (space group Cmce).", "Magnetism: no moments survive from a start with parallel spins.", "Band gap (vdW-DF-cx): 1.99 eV, direct, at Γ. Spin–orbit coupling, which is left out, may narrow this gap. In our tests on 186 insulators with lead, pooled over methods from PBE and r²SCAN to hybrids and G₀W₀, it took 0.3 eV off the gap in the median, and up to 1.4."]}, "run_times": {"this_calculation": ["VASP, vdW-DF-cx single point, 2 runs (20 atoms, 8 k-points, spin-polarised, light settings): 1.8 to 2.0 min each on 32 vCPUs.", "The learned potential PET-OMat, finite-difference Hessian to precondition DFT's relaxation, 3 runs (20 atoms): 10 to 11 s each on 4 vCPUs (AMD EPYC), summing to 32 s.", "VASP, vdW-DF-cx relaxation, 3 runs (20 atoms): from 6.7 min (24 k-points, 3 steps) to 7.7 min (4 k-points, 6 steps) on 32 vCPUs (AMD EPYC), summing to 21 min.", "VASP, vdW-DF-cx single point with band energies (20 atoms, 18 k-points, bands at 51 k-points): 5.8 min on 32 vCPUs (AMD EPYC).", "Together these used 17 vCPU-hours."]}}